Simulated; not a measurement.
{"formula": "YIrPdIn", "space_group": "F-43m", "property": "plasma frequency and Fermi velocity", "method": {"name": "r²SCAN", "program": "The DFT code and BoltzTraP2 26.3.1", "known_error": "In our tests on 28 metals, its plasma frequencies missed the measured ones by 13% in the median and were mostly too high, most of all in the magnets Fe and FeSn, at 1.7 and 2.6 times the measured."}, "notes": ["BoltzTraP2 interpolated the bands from 104 irreducible k-points. The sums over the Fermi surface are at 300 K, without spin–orbit coupling. The plasma frequency is Drude's, unscreened. All electrons are taken to have one mean free path λ, which isn't calculated. Correlations that make electrons heavier are left out."], "values": {"plasma_frequency_eV": 5.4, "rms_fermi_velocity_1e5_m_per_s": 6.82, "resistivity_times_mean_free_path_1e-16_ohm_m2": 11.7}, "structure": {"cell": {"a": 6.689}, "sites": [["Y", "4a", 0, 0, 0], ["Ir", "4c", 0.25, 0.25, 0.25], ["Pd", "4d", 0.75, 0.75, 0.75], ["In", "4b", 0.5, 0.5, 0.5]], "relaxed_in": "r²SCAN", "starting_structure": "a calculated one from the Alexandria database"}, "ground_state": {"method": "r²SCAN", "program": "dft", "energy_above_hull_meV_per_atom": 99, "magnetic_order": "none"}, "notes_on_the_results": {"notes": ["On their own k-mesh, these sums have 0.45 states per eV and atom at the Fermi level."]}, "run_times": {"this_property": ["r²SCAN single point with band energies, 3 runs (4 atoms, 9×9×9 k-mesh): from 9 s (bands at 45 k-points) to 32 s (bands at 320 k-points) on 4 vCPUs (Intel Xeon), summing to 56 s.", "BoltzTraP2, band interpolation and Boltzmann transport, 2 runs (4 atoms, 3 bands): 7 s (45 irreducible k-points) and 7 s (104 irreducible k-points) on 4 vCPUs (AMD EPYC).", "Together these used 4.7 vCPU-minutes."]}}